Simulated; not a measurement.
{"formula": "Ba6NiPdAu2", "space_group": "R3", "property": "Mössbauer parameters", "of": {"nucleus": "197Au"}, "method": {"name": "r²SCAN", "program": "dft", "known_error": "Those of linear gold(I) were 11 to 38% too small, and those of square-planar gold(III) up to 1.9 mm/s off, most of all where the measured one is near zero."}, "notes": ["Spin–orbit coupling is left out, which can move the gradients at and beside Au. In our tests it moved some heavy elements' by next to nothing, and Bi's in Bi₂Se₃ by over half.", "The line was fitted to shifts from −1.47 to +2.45 mm/s, so one outside that range may be further off."], "caution": "Some of these results are doubtful; see the notes after them.", "values": {"sites": {"Au1": {"isomer_shift_mm_per_s": null, "quadrupole_splitting_mm_per_s": -0.24, "Vzz_1e21_V_per_m2": -2.31, "asymmetry": 0, "Vzz_axis": "along c"}, "Au2": {"isomer_shift_mm_per_s": null, "quadrupole_splitting_mm_per_s": -0.6, "Vzz_1e21_V_per_m2": -5.63, "asymmetry": 0, "Vzz_axis": "along c"}}}, "structure": {"cell": {"a": 7.995, "c": 22.389}, "sites": [["Ba", "9b", 0.0014, 0.3572, 0], ["Ba", "9b", 0.0103, 0.6494, 0.4983], ["Ni", "3a", 0, 0, 0.7455], ["Pd", "3a", 0, 0, 0.2458], ["Au", "3a", 0, 0, 0.4248], ["Au", "3a", 0, 0, 0.9262]], "relaxed_in": "r²SCAN", "starting_structure": "a calculated one from the Alexandria database"}, "ground_state": {"method": "r²SCAN", "program": "dft", "energy_above_hull_meV_per_atom": 87, "magnetic_order": "none"}, "notes_on_the_results": {"notes": ["The parameters are for atoms at rest. Velocities are for the γ ray of 77.3 keV. The splitting has the sign of eQVzz, for the ground level's tabulated quadrupole moment Q of +547 mb (Stone, IAEA, INDC(NDS)-0833, 2021). A site's number counts its element's sites in the structure's order.", "At Au1 the isomer shift comes out as +8.73 mm/s.", "At Au1, a coarser mesh of k-points changes the quadrupole splitting by 0.02 mm/s.", "At Au2 the isomer shift comes out as +8.70 mm/s.", "By Löwdin's projections in the DFT code, Au1's d orbitals hold 9.71 electrons, and dxy + dx²−y² − (dxz + dyz)/2 − dz² is 0.00, with z along the axis of Vzz; Au2's d orbitals hold 9.71 electrons, and dxy + dx²−y² − (dxz + dyz)/2 − dz² is 0.00, with z along the axis of Vzz. These counts move charge from anions to cations, so they compare only between sites with like neighbours, and to about 0.03 electron. A positive imbalance makes Vzz more positive, but uneven p orbitals, which aren't counted, often outweigh it.", "The isomer shift is against a source in Pt, from the density at the nucleus by a straight line that is fitted to the measured shifts of 12 sites. It misses those by nearly a fifth of their range, so the shift isn't given as a value."]}, "run_times": {"this_property": ["r²SCAN single point with electric field gradients (10 atoms, 11×11×11 k-mesh): 66 s on 16 vCPUs (Intel Xeon).", "r²SCAN single point with electric field gradients on a coarser k-mesh as a check (10 atoms, 448 k-points): 8.7 min on 4 vCPUs (Intel Xeon).", "r²SCAN single point (10 atoms, 245 k-points): 33 s on 16 vCPUs (AMD EPYC).", "Together these used 61 vCPU-minutes."]}}